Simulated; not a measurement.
{"material": "ZrIr₃ on Ge(110)", "family": "metallic compounds on silicon and germanium", "design": {"semiconductor": "Ge", "face": "(110)", "contact": "ZrIr3"}, "name": "ZrIr₃ on Ge(110)", "semiconductor": "Ge", "semiconductor_face": "(110)", "contact": "ZrIr3", "contact_structure": "relaxed from COD 1523584", "contact_space_group": "Pm-3m", "spin": "none, so any magnetic order is left out", "terminating_element": null, "segregated_element": null, "method": "Periodic cells of alternating semiconductor and contact, each with two interfaces and its own orientation of the contact, which takes the strain. The learned potential PET-MAD chose each cell's endings and arrangement. Our DFT code then relaxed all but the semiconductor's middle in r²SCAN (PAW, 480 eV). A barrier joins r²SCAN's Fermi level to the bulk's HSE06 band edges through the electrostatic potential in that middle, with spin–orbit coupling in the valence edge. It and the interface energy are means of the cell's two interfaces. The interface energy is against the bulk semiconductor and the strained contact, whose strain energy is the learned potential's, at the chemical potentials given, which are in the middle of any range that is left free, and against the pure element for any added atoms. That with no reservoir has each cell at the potentials that favour it least, of those that the two crystals allow. A relaxation has settled once its forces are under 0.12 eV/Å and the next step promises under 0.03 eV, or once they are under 0.35 eV/Å and two steps have gained under 0.03 eV.", "check_against_measurements": {"summary": "This method failed its comparison with measurements on such contacts. Against published barriers of 12 compound contacts on Si and Ge, half of them sputtered nitrides and most with one reading, it was 0.30 eV off (root mean square). The difference between two contacts was 0.36 eV off, which is worse than the 0.26 eV of predicting none, and had the right sign in only 7 of 18 pairs that differ by 0.2 eV or more. Three of the nitrides, including the worst miss, had an amorphous layer at the interface, which the calculation lacks, but it fails without them too. SiGe and interface energies are unchecked. So these values are this method's, and aren't known to be a real contact's.", "properties": {}}, "known_limit": "In the comparison with measurements, six of the seven contacts on Ge whose electron barriers were calculated under 0.35 eV measure 0.49 to 0.60 eV. So a low calculated electron barrier on Ge, or a high one for holes, is probably not a real contact's.", "notes": ["every interface is clean and at 0 K; the search lets the outer 3 to 4 Å of each crystal mix, which for a reactive metal can take up most or all of the contact, as that may be only 11 Å thick", "the search is short and can miss the lowest arrangement, and the barriers have no image lowering or band bending", "the k-mesh is shifted to leave out the zone's centre, so states at a band's very edge aren't sampled; a negative barrier means that the Fermi level lies in the band, and its size is rough", "VASP supplied the band edges' small steps from the k-mesh to the true extrema, and the spin–orbit shift"], "caution": "Some of these results are doubtful; see the notes after them.", "electron_barrier_eV": 0.47, "hole_barrier_eV": 0.19, "hse06_band_gap_eV": 0.65, "interface_energy_J_per_m2": -0.0, "interface_energy_with_no_reservoir_J_per_m2": 0.38, "values_are": "means over the cells", "cells_without_a_result": 0, "barrier_standard_error_eV": 0.14, "barrier_standard_error_is": "from the 0.14 eV by which such a contact's cells usually scatter", "chemical_potentials_against_the_elements_eV": {"Ge": 0.0, "Zr": -1.61, "Ir": -0.54}, "cells": [{"contact_face": "(110)", "contact_strains_percent": [1.5, 1.5], "area_angstrom2": 45.6, "formula": "Ge48Ir26Zr10", "electron_barrier_eV": 0.47, "hole_barrier_eV": 0.19, "interface_energy_J_per_m2": -0.0, "k_mesh": [4, 4, 1], "largest_force_eV_per_angstrom": 0.041, "relaxation_settled": true, "thickest_mixed_layer_angstrom": 0.0, "contact_atoms": 36, "contact_atoms_over_3.6_angstrom_from_the_semiconductors": 20, "structure_from_the_learned_potential": {"lattice_angstrom": [[4.013, 5.676, 0.0], [-4.013, 5.676, 0.0], [-2.019, -1.666, 36.237]], "species": ["Zr", "Zr", "Ir", "Ir", "Ir", "Ir", "Ir", "Ir", "Zr", "Zr", "Ir", "Ir", "Ge", "Ge", "Ge", "Ge", "Ge", "Ge", "Ge", "Ge", "Ge", "Ge", "Ge", "Ge", "Ge", "Ge", "Ge", "Ge", "Ge", "Ge", "Ge", "Ge", "Ge", "Ge", "Ge", "Ge", "Ge", "Ge", "Ge", "Ge", "Ge", "Ge", "Ge", "Ge", "Ge", "Ge", "Ge", "Ge", "Ge", "Ge", "Ge", "Ge", "Ge", "Ge", "Ge", "Ge", "Ge", "Ge", "Ge", "Ge", "Ir", "Ir", "Zr", "Zr", "Ir", "Ir", "Ir", "Ir", "Ir", "Ir", "Zr", "Zr", "Ir", "Ir", "Ir", "Ir", "Zr", "Zr", "Ir", "Ir", "Ir", "Ir", "Ir", "Ir"], "cartesian_positions_angstrom": [[0.01, 10.057, -15.356], [0.01, 4.381, -15.356], [0.012, 7.222, -15.331], [0.012, 1.546, -15.331], [2.017, 2.921, -13.967], [-1.997, 2.921, -13.967], [-1.996, 5.778, -13.954], [2.017, 5.778, -13.954], [0.01, 7.157, -12.644], [0.01, 1.481, -12.644], [0.007, 10.061, -12.425], [0.007, 4.386, -12.425], [2.014, 3.425, -11.517], [-2.0, 3.425, -11.517], [0.004, 5.58, -10.206], [0.004, 11.256, -10.206], [-2.003, 7.099, -10.002], [2.01, 7.099, -10.002], [0.002, 4.279, -8.064], [0.002, 9.955, -8.064], [-2.004, 2.843, -8.009], [2.009, 2.843, -8.009], [-2.007, 7.095, -6.02], [2.007, 7.095, -6.02], [-4.013, 5.676, -6.02], [0.0, 5.676, -6.02], [0.0, 9.932, -4.013], [0.0, 4.257, -4.013], [-2.007, 8.514, -4.013], [-2.007, 2.838, -4.013], [-2.007, 7.095, -2.007], [2.007, 7.095, -2.007], [-4.013, 5.676, -2.007], [0.0, 5.676, -2.007], [0.0, 9.932, 0.0], [0.0, 4.257, 0.0], [-2.007, 8.514, 0.0], [-2.007, 2.838, 0.0], [-2.007, 7.095, 2.007], [2.007, 7.095, 2.007], [-4.013, 5.676, 2.007], [0.0, 5.676, 2.007], [0.0, 9.932, 4.013], [0.0, 4.257, 4.013], [-2.007, 8.514, 4.013], [-2.007, 2.838, 4.013], [-2.007, 7.095, 6.02], [2.007, 7.095, 6.02], [-4.013, 5.676, 6.02], [0.0, 5.676, 6.02], [0.0, 9.927, 8.01], [0.0, 4.252, 8.01], [2.007, 8.492, 8.063], [-2.006, 8.491, 8.063], [-0.001, 11.344, 10.003], [-0.001, 5.668, 10.003], [2.005, 7.189, 10.201], [-2.008, 7.189, 10.201], [-0.002, 9.344, 11.513], [-0.002, 3.668, 11.513], [2.004, 8.381, 12.415], [-2.01, 8.381, 12.415], [2.006, 5.609, 12.636], [-2.008, 5.609, 12.636], [-0.002, 1.311, 13.951], [-0.002, 6.987, 13.951], [0.0, 4.171, 13.966], [0.0, 9.846, 13.966], [2.007, 5.546, 15.326], [-2.006, 5.546, 15.326], [-2.008, 8.389, 15.35], [2.005, 8.389, 15.35], [-0.002, 4.132, 16.744], [-0.002, 9.807, 16.744], [-0.001, 1.296, 16.718], [-0.001, 6.972, 16.718], [2.003, 5.553, 18.116], [-2.01, 5.553, 18.116], [2.007, 8.389, 18.116], [-2.006, 8.389, 18.116], [-0.002, 1.291, 19.488], [-0.002, 6.966, 19.488], [-0.001, 9.807, 19.518], [-0.001, 4.131, 19.518]]}, "structure_relaxed_in_r2scan": {"lattice_angstrom": [[4.013, 5.676, 0.0], [-4.013, 5.676, 0.0], [-2.014, -1.685, 36.192]], "species": ["Zr", "Zr", "Ir", "Ir", "Ir", "Ir", "Ir", "Ir", "Zr", "Zr", "Ir", "Ir", "Ge", "Ge", "Ge", "Ge", "Ge", "Ge", "Ge", "Ge", "Ge", "Ge", "Ge", "Ge", "Ge", "Ge", "Ge", "Ge", "Ge", "Ge", "Ge", "Ge", "Ge", "Ge", "Ge", "Ge", "Ge", "Ge", "Ge", "Ge", "Ge", "Ge", "Ge", "Ge", "Ge", "Ge", "Ge", "Ge", "Ge", "Ge", "Ge", "Ge", "Ge", "Ge", "Ge", "Ge", "Ge", "Ge", "Ge", "Ge", "Ir", "Ir", "Zr", "Zr", "Ir", "Ir", "Ir", "Ir", "Ir", "Ir", "Zr", "Zr", "Ir", "Ir", "Ir", "Ir", "Zr", "Zr", "Ir", "Ir", "Ir", "Ir", "Ir", "Ir"], "cartesian_positions_angstrom": [[0.008, 10.078, -15.323], [0.008, 4.402, -15.323], [0.008, 7.24, -15.301], [0.008, 1.565, -15.301], [2.015, 2.926, -13.948], [-1.999, 2.926, -13.948], [-1.999, 5.783, -13.93], [2.015, 5.783, -13.93], [0.008, 7.16, -12.612], [0.008, 1.484, -12.612], [0.007, 10.056, -12.432], [0.007, 4.38, -12.432], [2.014, 3.401, -11.519], [-2.0, 3.401, -11.519], [0.004, 5.55, -10.183], [0.004, 11.226, -10.183], [-2.002, 7.074, -9.992], [2.011, 7.074, -9.992], [0.003, 4.264, -8.052], [0.003, 9.94, -8.052], [-2.004, 2.832, -8.007], [2.009, 2.832, -8.007], [-2.007, 7.095, -6.02], [2.007, 7.095, -6.02], [-4.013, 5.676, -6.02], [0.0, 5.676, -6.02], [0.0, 9.932, -4.013], [0.0, 4.257, -4.013], [-2.007, 8.514, -4.013], [-2.007, 2.838, -4.013], [-2.007, 7.095, -2.007], [2.007, 7.095, -2.007], [-4.013, 5.676, -2.007], [0.0, 5.676, -2.007], [0.0, 9.932, 0.0], [0.0, 4.257, 0.0], [-2.007, 8.514, 0.0], [-2.007, 2.838, 0.0], [-2.007, 7.095, 2.007], [2.007, 7.095, 2.007], [-4.013, 5.676, 2.007], [0.0, 5.676, 2.007], [0.0, 9.932, 4.013], [0.0, 4.257, 4.013], [-2.007, 8.514, 4.013], [-2.007, 2.838, 4.013], [-2.007, 7.095, 6.02], [2.007, 7.095, 6.02], [-4.013, 5.676, 6.02], [0.0, 5.676, 6.02], [0.0, 9.939, 8.008], [0.0, 4.263, 8.008], [2.007, 8.506, 8.053], [-2.007, 8.506, 8.053], [0.0, 11.372, 9.994], [0.0, 5.696, 9.994], [2.007, 7.22, 10.185], [-2.006, 7.22, 10.185], [0.0, 9.37, 11.521], [0.0, 3.694, 11.521], [2.007, 8.391, 12.434], [-2.006, 8.391, 12.434], [2.007, 5.611, 12.616], [-2.006, 5.611, 12.616], [0.001, 1.313, 13.934], [0.001, 6.989, 13.934], [0.001, 4.169, 13.951], [0.001, 9.845, 13.951], [2.007, 5.533, 15.305], [-2.006, 5.533, 15.305], [-2.006, 8.371, 15.328], [2.007, 8.371, 15.328], [0.0, 4.106, 16.73], [0.0, 9.782, 16.73], [0.001, 1.279, 16.701], [0.001, 6.955, 16.701], [2.007, 5.545, 18.099], [-2.006, 5.545, 18.099], [2.007, 8.383, 18.098], [-2.006, 8.383, 18.098], [0.0, 1.308, 19.466], [0.0, 6.983, 19.466], [0.0, 9.808, 19.496], [0.0, 4.132, 19.496]]}}], "notes_on_the_results": {"notes": ["a negative interface energy may mean that the two crystals gain by reacting, or may come from where a free chemical potential was put in its range. The barrier is that of the arrangements found, and another search could give a different one", "the search could add or remove atoms at the chemical potentials given, as if from a reservoir, and the interface energy includes what that gained; had the two crystals been their only source, with pure elements left over, the same cells would give 0.38 J/m², or less if those elements reacted in turn"]}, "run_times": ["structure search with the learned potential PET-MAD, 4 runs (84 to 198 atoms): 490 to 1,124 s each on 16 vCPUs (AMD EPYC, Intel Xeon).", "r²SCAN relaxation in our DFT code (84 atoms): 70 s on 16 vCPUs (Intel Xeon).", "r²SCAN single point in our DFT code (84 atoms): 488 s on 16 vCPUs (Intel Xeon)."]}